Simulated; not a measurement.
{"formula": "CsI", "space_group": "Pm-3m", "property": "sound speeds, the Debye temperature, and rough estimates of the thermal conductivity", "method": {"name": "Christoffel's equation for sound, starting from the crystal as relaxed in MS2", "program": "VASP 6.6.1", "run_in": "MS2", "by_quantity": ["Debye temperature, longitudinal speed of sound, transverse speed of sound: MS2, from the elastic constants"], "in_general": "The elastic constants, from strained cells in the ground state's own method, give the speeds and the Debye temperature. Cahill's model gives the conductivity of a glass, and Slack's formula a rough one for the crystal, with no scattering calculated and the anharmonicity guessed from Poisson's ratio. In our test on 51 measured crystals, with r²SCAN's elastic constants, Slack's was typically off by a factor of 2.6, either way. The ground state's own program gives the stresses. Our own scripts fit the elastic constants to them, and apply the published formulas."}, "structure": {"cell": {"a": 4.606}, "sites": [["Cs", "1a", 0, 0, 0], ["I", "1b", 0.5, 0.5, 0.5]], "relaxed_in": "MS2", "starting_structure": "a measured one from the Crystallography Open Database"}, "values": {"longitudinal_sound_speed_of_a_polycrystal_in_km/s": 2.19, "shear_sound_speed_of_a_polycrystal_in_km/s": 1.27, "Debye_mean_of_the_sound_speeds_in_km/s": 1.4, "highest_sound_speed_in_any_direction_in_km/s": 2.32, "lowest_sound_speed_in_any_direction_in_km/s": 1.17, "acoustic_impedance_of_a_polycrystal_in_MRayl": 9.7, "Debye_temperature_from_the_elastic_constants_in_K": 114, "least_lattice_thermal_conductivity_at_300_K_by_Cahill's_model_in_W/(m_K)": 0.2, "lattice_thermal_conductivity_at_300_K_by_Slack's_formula_in_W/(m_K)": 2.2}, "notes_on_the_results": {"notes": ["Sound, from the elastic constants by VASP's MS2: in a polycrystal 2.19 km/s lengthwise and 1.27 in shear, from a bulk modulus of 11.6 GPa, a shear modulus of 7.1 GPa and a density of 4.41 g/cm³. Its acoustic impedance is 9.7 MRayl.", "The three waves' speeds in km/s are 2.32, 1.17 and 1.17 along a. Over all directions they range from 1.17 to 2.32.", "Debye temperature: 114 K, from a mean speed of 1.40 km/s, which is over the single crystal's directions and weights the slowest waves most.", "Cahill's model gives 0.20 W/(m K) at 300 K for the conductivity that its lattice would have as a glass, which is roughly the least that it could have.", "Slack's formula gives 2.2 W/(m K) at 300 K, for 2 atoms in the primitive cell and a Grüneisen parameter of 1.48, which is only guessed from Poisson's ratio, 0.25. No scattering of phonons was calculated."]}, "run_times": {"this_calculation": ["The learned potential PET-OMat, finite-difference Hessian to precondition DFT's relaxation, 2 runs (2 atoms): 1 s each on 4 vCPUs (AMD EPYC).", "VASP, MS2 relaxation in a fixed cell for the elastic constants, 2 runs (2 atoms, 256 k-points, 1 step): 33 to 35 s each on 4 vCPUs (Intel Xeon).", "Together these used 4.7 vCPU-minutes."]}}